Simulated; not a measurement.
{"formula": "CsTlGeOS2", "space_group": "C2/m", "property": "orbital make-up of the electronic states", "method": {"name": "r²SCAN+rVV10, with Löwdin's projections of the states", "program": "our DFT code", "known_error": "In our tests on 61 crystals, our DFT code and VASP agreed within 0.05 eV on a centre and 1 point on a share nine times in ten, but another choice of orbitals often changes a share by 10 to 60% of itself, and typically moves a centre by 0.1 eV, or by 0.3 for an early metal's d and 0.7 for a metal's p."}, "notes": ["Our DFT code projects the states on free atoms' orbitals, made orthogonal by Löwdin's method, and our own script averages over energy, so counts and shares are approximate.", "A shell's centre is the mean energy of the middle 80% of its filled states, over all its element's atoms, and its marks are the means around their 10% and 90% points. Its count includes its share of the bonds, so a formally empty shell has one too.", "Energies are from the valence-band top, and states are counted down to −12 eV, or −17 for Cs 5p, Tl 6s and Ge 4s. A shell may have gaps between its marks, so its centre is a mean and needn't be a level. Weight in a distant band can pull a mark far out, and the centre too.", "The shares of the highest filled and the lowest empty state are means over any states that are degenerate with them. Those within 0.3 eV can differ, since a flatter band nearby can outweigh that state.", "The rest of the states lies in shells that aren't named, such as most elements' outer s, or in no orbital, as between the atoms. Most metals' empty p shells aren't projected on, so their neighbours' counts and shares take in part of that weight.", "The empty d shell of Cs isn't projected on, so the other atoms' shares take in part of that weight.", "These states are calculated without spin–orbit coupling, which would split Cs 5p and Tl 6p.", "The remaining notes are on the crystal's structure and ground state.", "The gap in r²SCAN+rVV10 is typically 20 to 30% too narrow, by our tests.", "With spin–orbit coupling a gap in r²SCAN+rVV10 is usually too narrow, so it needn't be nearer the real one than the gap without."], "caution": "Some of these results are doubtful; see the notes after them.", "structure": {"cell": {"a": 13.205, "b": 6.696, "c": 9.911, "beta": 131.3}, "sites": [["Cs", "4i", 0.2361, 0, 0.1321], ["Tl", "4i", 0.0952, 0, 0.3733], ["Ge", "4i", 0.3955, 0, 0.8247], ["O", "4g", 0, 0.3107, 0], ["S", "4i", 0.1932, 0, 0.7301], ["S", "4i", 0.4068, 0, 0.6177]], "relaxed_in": "r²SCAN+rVV10", "starting_structure": "a calculated one from the Open Quantum Materials Database"}, "values": {"filled_shells": {"Cs 5p": {"electrons_per_atom": 5.9, "centre_eV": -7.63, "lower_mark_eV": -7.9, "upper_mark_eV": -7.1}, "Tl 6s": {"electrons_per_atom": 1.9, "centre_eV": -3.83, "lower_mark_eV": -5.5, "upper_mark_eV": -0.4}, "Tl 6p": {"electrons_per_atom": 0.8, "centre_eV": -2.09, "lower_mark_eV": -7.5, "upper_mark_eV": -0.5}, "Ge 4s": {"electrons_per_atom": 0.9, "centre_eV": -8.97, "lower_mark_eV": -13.1, "upper_mark_eV": -5.6}, "Ge 4p": {"electrons_per_atom": 1.4, "centre_eV": -4.55, "lower_mark_eV": -10.2, "upper_mark_eV": -2.1}, "O 2p": {"electrons_per_atom": 5.0, "centre_eV": -3.54, "lower_mark_eV": -6.8, "upper_mark_eV": -1.6}, "S 3p": {"electrons_per_atom": 4.7, "centre_eV": -1.7, "lower_mark_eV": -4.8, "upper_mark_eV": -0.5}}, "shares_within_0.3_eV_of_the_valence_band_top_percent": {"S 3p": 67, "Tl 6s": 21, "Tl 6p": 6, "O 2p": 2, "Ge 4p": 1, "the rest": 3}, "shares_within_0.3_eV_of_the_conduction_band_bottom_percent": {"Tl 6p": 33, "S 3p": 21, "Ge 4s": 18, "Ge 4p": 6, "O 2p": 3, "Tl 6s": 1, "the rest": 19}, "shares_of_the_highest_filled_state_percent": {"S 3p": 65, "Tl 6s": 24, "Tl 6p": 5, "O 2p": 3, "Ge 4p": 1, "the rest": 2}, "shares_of_the_lowest_empty_state_percent": {"Tl 6p": 30, "S 3p": 20, "Ge 4s": 20, "Ge 4p": 8, "O 2p": 2, "the rest": 19}}, "ground_state": {"method": "r²SCAN+rVV10", "program": "our DFT code", "energy_above_hull_meV_per_atom": 21, "magnetic_order": "none"}, "notes_on_the_results": {"notes": ["What a shell has below the lowest energy that is counted, as in the 2s bands of N, O and F, is left out, so its count can be short. That limit may run through a band here, so the marks and centres of Ge 4p may depend on it.", "The highest energy at which Cs 5p holds most of the states is −7.27 eV, and the next band begins 0.45 eV above that.", "The remaining notes are on the crystal's structure and ground state.", "The crystal's relaxation began in space group P-1 with 12 atoms in the primitive cell, and ended within 0.03 Å of the higher symmetry of space group C2/m."]}, "run_times": {"this_property": ["Our DFT code, r²SCAN+rVV10 single point with density of states (12 atoms, 80 k-points, 720-point k-mesh for the density of states): 79 s on 16 vCPUs (Intel Xeon)."]}}